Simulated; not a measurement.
{"formula": "Sr2ZnBiSb", "space_group": "P2_1/m", "property": "orbital make-up of the electronic states", "method": {"name": "r²SCAN+rVV10, with Löwdin's projections of the states", "program": "our DFT code", "known_error": "In our tests on 61 crystals, our DFT code and VASP agreed within 0.05 eV on a centre and 1 point on a share nine times in ten, but another choice of orbitals often changes a share by 10 to 60% of itself, and typically moves a centre by 0.1 eV, or by 0.3 for an early metal's d and 0.7 for a metal's p."}, "notes": ["Our DFT code projects the states on free atoms' orbitals, made orthogonal by Löwdin's method, and our own script averages over energy, so counts and shares are approximate.", "A shell's centre is the mean energy of the middle 80% of its filled states, over all its element's atoms, and its marks are the means around their 10% and 90% points. Its count includes its share of the bonds, so a formally empty shell has one too.", "In our tests against measurement (in arXiv:1505.05245 and arXiv:2007.11150), r²SCAN put the d states of Zn and Cd 1.6 to 3.2 eV too high.", "Energies are from the Fermi level, and states are counted down to −17 eV. A shell may have gaps between its marks, so its centre is a mean and needn't be a level. Weight in a distant band can pull a mark far out, and the centre too.", "Densities of states are of both spins, and are converged to about 5%, except beside narrow peaks and in dips. Those at the Fermi level are averaged over about 0.1 eV, so beside a steep edge they take in its tail.", "The rest of the states lies in shells that aren't named, such as most elements' outer s, or in no orbital, as between the atoms. Most metals' empty p shells aren't projected on, so their neighbours' counts and shares take in part of that weight.", "The empty d shell of Sr is projected on for the shares, and not for the counts.", "The d shell of Sr is wide enough to take in part of the neighbours' states, so its weight at the Fermi level can be too high.", "These states are calculated without spin–orbit coupling, which would split Bi 6p and Sb 5p."], "caution": "The crystal's structure or ground state is in some doubt; see the notes after the results.", "values": {"filled_shells": {"Zn 3d": {"electrons_per_atom": 10.0, "centre_eV": -7.63, "lower_mark_eV": -7.7, "upper_mark_eV": -7.5}, "Bi 6s": {"electrons_per_atom": 1.8, "centre_eV": -10.92, "lower_mark_eV": -11.3, "upper_mark_eV": -8.3}, "Bi 6p": {"electrons_per_atom": 4.7, "centre_eV": -2.16, "lower_mark_eV": -4.6, "upper_mark_eV": -0.8}, "Sb 5s": {"electrons_per_atom": 1.8, "centre_eV": -8.72, "lower_mark_eV": -9.0, "upper_mark_eV": -6.4}, "Sb 5p": {"electrons_per_atom": 4.8, "centre_eV": -1.57, "lower_mark_eV": -3.2, "upper_mark_eV": -0.7}}, "states_at_the_fermi_level_per_eV_per_atom": 0.037, "mean_states_per_eV_per_atom_in_ranges_from_the_fermi_level": {"−1.5 to 0 eV": 0.62, "−0.3 to 0 eV": 0.075, "0 to 0.3 eV": 0.044, "0 to 1.5 eV": 0.18}, "shares_at_the_fermi_level_percent": {"Bi 6p": 36, "Sb 5p": 29, "Sr 4d": 15, "Bi 6s": 1, "Zn 3d": 1, "the rest": 18}, "states_at_the_fermi_level_per_eV_per_atom_of_its_element": {"Sr 4d": 0.014, "Zn 3d": 0.001, "Bi 6s": 0.002, "Bi 6p": 0.067, "Sb 5s": 0.001, "Sb 5p": 0.053}}, "structure": {"cell": {"a": 6.971, "b": 4.819, "c": 9.698, "beta": 92.96}, "sites": [["Sr", "2e", 0.1832, 0.25, 0.3571], ["Sr", "2e", 0.2537, 0.25, 0.9024], ["Zn", "2e", 0.5186, 0.25, 0.6394], ["Bi", "2e", 0.7059, 0.25, 0.3826], ["Sb", "2e", 0.7567, 0.25, 0.8666]], "relaxed_in": "r²SCAN+rVV10", "starting_structure": "a calculated one from the Alexandria database"}, "ground_state": {"method": "r²SCAN+rVV10", "program": "our DFT code", "energy_above_hull_meV_per_atom": 24, "magnetic_order": "none"}, "notes_on_the_results": {"notes": ["Within 1.5 eV of the Fermi level the density of states, per eV and atom and averaged over about 0.1 eV, is highest (1.15) at −1.10 eV. It stays above half of that from −2.28 to −0.78 eV, which reaches beyond those 1.5 eV. Within 1.5 eV of the Fermi level it is lowest (0.026) at +0.05 eV.", "The remaining notes are on the crystal's structure and ground state.", "The ground state's bands, in r²SCAN+rVV10, touch or overlap only slightly, and that functional can close a real gap.", "Spin–orbit coupling takes the ground state's density of states at the Fermi level from 0.04 to 0.07 per eV per atom."]}, "run_times": {"this_property": ["Our DFT code, r²SCAN+rVV10 single point with density of states, 2 runs (10 atoms, 160 k-points, 980-point k-mesh for the density of states): 40 to 41 s each on 16 vCPUs (AMD EPYC).", "Of these, the runs added for the analysis of the shells (methods run: r²SCAN+rVV10) used 11 vCPU-minutes.", "Of these, the runs added for the analysis of the Fermi level (methods run: r²SCAN+rVV10) used 11 vCPU-minutes.", "A calculation may also rest on runs that weren't added for it."]}}